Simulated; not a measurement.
{"formula": "Ag2CuGeS4", "space_group": "I-4", "property": "Bader charges", "method": {"name": "r²SCAN, with Bader's analysis of the density", "program": "our DFT code", "known_error": "In our tests on over 100 crystals, our DFT code's and VASP's mean charges of an element differed by 0.01 e in the median, and by about 0.3 e at most, in perchlorates, where our DFT code's match a calculation with all the electrons."}, "notes": ["A Bader charge is not an oxidation state: in a salt it's usually smaller, and in an alloy it also counts how the atoms share the space.", "Our own script averages the atoms' charges, and gives any maximum of the density on a bond between two like atoms of a non-metal or metalloid to those atoms.", "Electrons between the atoms, as in an electride, count as an atom's unless the density has a maximum there."], "caution": "The crystal's structure or ground state is in some doubt; see the notes after the results.", "values": {"mean_charges_e": {"Ag": 0.47, "Cu": 0.63, "Ge": 1.38, "S": -0.74}, "mean_basin_volumes_Å3": {"Ag": 21.0, "Cu": 13.4, "Ge": 13.3, "S": 24.3}}, "structure": {"cell": {"a": 5.63, "c": 10.469}, "sites": [["Ag", "2a", 0, 0, 0], ["Ag", "2c", 0, 0.5, 0.25], ["Cu", "2b", 0, 0, 0.5], ["Ge", "2d", 0, 0.5, 0.75], ["S", "8g", 0.2098, 0.2539, 0.6252]], "relaxed_in": "r²SCAN", "starting_structure": "a calculated one from the Alexandria database"}, "ground_state": {"method": "r²SCAN", "program": "our DFT code", "energy_above_hull_meV_per_atom": 18, "magnetic_order": "none", "kind_of_order_is_decided_in_this_method": false}, "notes_on_the_results": {"notes": ["The remaining notes are on the crystal's structure and ground state.", "The magnetic order is undecided, since the lowest states are too close to rank with confidence."]}, "run_times": {"this_property": ["Our DFT code, r²SCAN single point with Bader charges (8 atoms, 600 k-points): 39 s on 4 vCPUs (AMD EPYC)."]}}